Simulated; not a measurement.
{"formula": "Nb2CoB2", "space_group": "Immm", "property": "magnetic moments under pressure", "method": {"name": "r²SCAN, from cells of slightly less and more volume with the shape and atoms relaxed, at 0 K", "program": "dft", "known_error": "In our tests of r²SCAN on three strongly magnetic metals, the net moment's fall with pressure was within 12% of the measured one in two of them, but three times too small in YFe₂, and in 29 crystals whose d ln m/d ln V was 1 or more, another meta-GGA found no magnetic order in half, and typically differed by a factor of two in the rest."}, "notes": ["The remaining notes are on the crystal's structure and ground state.", "r²SCAN puts the magnetic metals Cr, Fe and Co too low in energy beside many of their compounds, so one that has been made can seem unstable, most of all where that element is among its competing phases.", "r²SCAN can give a metal moments that are too large, or that the real one lacks, and can choose the wrong order."], "values": {"log_moment_slope_with_log_volume": 6.73, "hydrostatic_bulk_modulus_GPa": 257}, "structure": {"cell": {"a": 3.249, "b": 4.669, "c": 7.296}, "sites": [["Nb", "4i", 0, 0, 0.2923], ["Co", "2b", 0, 0.5, 0.5], ["B", "4g", 0, 0.2997, 0]], "relaxed_in": "r²SCAN", "starting_structure": "a calculated one, made by putting other elements into a structure from the Materials Project or the Crystallography Open Database and relaxing it with the learned potential PET-OMat"}, "ground_state": {"method": "r²SCAN", "program": "dft", "energy_above_hull_meV_per_atom": 42, "magnetic_order": "antiferromagnetic"}, "notes_on_the_results": {"notes": ["With 2% less and more volume (steps of 0.02 in ln V), and the shape and atoms relaxed, in the same magnetic order, the pressure changes by +5.36 and −4.92 GPa, which is a bulk modulus of 257 GPa. Each 1% of volume changes a by 0.37%, b by 0.35% and c by 0.28%.", "The integral of the spin density's size, which is 0.23 μB per atom, changes by −13.83% when squeezed and by +13.07% when stretched, so d ln m/d ln V is 6.73."]}, "run_times": {"this_property": ["r²SCAN relaxation in a fixed cell, 7 runs (10 atoms, 847 k-points, spin-polarised): from 21 s (2 steps) to 48 s (4 steps) on 16 vCPUs (Intel Xeon), summing to 4.2 min."]}}